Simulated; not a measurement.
{"formula": "Y3Sc2Ga3O12", "space_group": "Ia-3d", "property": "lattice thermal conductivity", "of": {"temperature_K": 300}, "method": {"name": "the phonons' Boltzmann equation with three-phonon, four-phonon and isotope scattering, and wave-like tunnelling between branches, on forces from r²SCAN", "program": "The DFT code, phono3py 4.13 and FourPhonon 1.3, with our own scripts for the force constants and the isotopes' scattering", "known_error": "In our test of r²SCAN near 300 K on 44 crystals that are bonded in three dimensions, it lay typically 13% above single crystals' measured values and 50% above polycrystals', and one in ten was off by a factor of 2. Our tests used an earlier version of our scripts."}, "notes": ["The crystal is taken as perfectly ordered, and any mixing of its elements on one kind of site, as in a solid solution, would usually lower the conductivity, and greatly if their masses differ widely.", "The conductivity is a mean over directions, for the perfect lattice as it is at 0 K, whether or not that survives to this temperature.", "The force constants were fitted to the forces in 18 randomly displaced supercells, with Born charges found by perturbation theory with r²SCAN.", "The strongest bonds set the cubic forces' share, which says little of a loosely held atom.", "The carriers' medians are weighted by the heat that each mode carries, and that of the free path needn't be the product of the other two. These medians follow whichever modes still carry the heat, so more scattering can raise them.", "Branches are counted from the lowest at each wavevector.", "The phonons' mesh has 125 wavevectors, and a listed mode's share of the heat is that of all its equivalent wavevectors together. The modes nearest Γ also stand for the longer waves that the mesh misses, so their shares, and those of the lowest frequencies, depend on the mesh.", "Tunnelling between branches is in the conductivity, and is left out of the shares of the heat and of the medians.", "Wavevectors q are in the reciprocal axes of the conventional cell.", "The remaining notes are on the crystal's structure and ground state.", "The gap in r²SCAN is typically 20 to 30% too narrow, by our tests."], "structure": {"cell": {"a": 12.482}, "sites": [["Y", "24c", 0.125, 0, 0.25], ["Sc", "16a", 0, 0, 0], ["Ga", "24d", 0.375, 0, 0.25], ["O", "96h", 0.0282, 0.0586, 0.6546]], "relaxed_in": "r²SCAN", "starting_structure": "a calculated one from the Materials Project"}, "values": {"conductivity_W_per_m_K": 5.7, "isotopically_pure_conductivity_W_per_m_K": 5.7, "conductivity_in_100_nm_grains_W_per_m_K": 3.5, "frequency_below_which_heat_is_carried_in_100_nm_grains_cm-1": {"50%": 71, "90%": 200}, "percent_of_heat_by_the_lowest_three_branches_in_100_nm_grains": 64, "lattice_thermal_diffusivity_mm2_per_s": 2.2, "isochoric_heat_capacity_MJ_per_m3_K": 2.61, "heat_carriers": {"median_free_path_nm": 72, "median_speed_km_per_s": 3.7, "median_lifetime_ps": 18, "percent_of_heat_capacity_that_carries_half_the_heat": 0.34}, "frequency_below_which_heat_is_carried_cm-1": {"50%": 53, "90%": 135}, "percent_of_heat_by_frequency_cm-1": {"0 to 50": 26, "50 to 75": 43, "75 to 100": 15, "100 to 125": 5, "125 to 150": 2, "150 to 175": 2, "175 to 200": 2, "200 to 225": 2, "over 225": 4}, "percent_of_heat_by_branch": {"1": 28, "2": 22, "3": 29, "4": 2, "5": 1, "6": 3, "7 to 240": 15}, "modes_that_carry_the_most_heat": [{"branch": 3, "at": "q = (1/5, 1/5, 0)", "equivalent_wavevectors": 12, "frequency_cm-1": 54, "speed_km_per_s": 7.1, "lifetime_ps": 25, "percent_of_heat": 19.0}, {"branch": 1, "at": "q = (1/5, 1/5, 0)", "equivalent_wavevectors": 12, "frequency_cm-1": 30, "speed_km_per_s": 3.9, "lifetime_ps": 54, "percent_of_heat": 12.4}, {"branch": 2, "at": "q = (1/5, 1/5, 0)", "equivalent_wavevectors": 12, "frequency_cm-1": 30, "speed_km_per_s": 3.9, "lifetime_ps": 34, "percent_of_heat": 8.1}, {"branch": 1, "at": "q = (2/5, 1/5, 1/5)", "equivalent_wavevectors": 24, "frequency_cm-1": 51, "speed_km_per_s": 3.7, "lifetime_ps": 20, "percent_of_heat": 6.3}, {"branch": 2, "at": "q = (2/5, 1/5, 1/5)", "equivalent_wavevectors": 24, "frequency_cm-1": 51, "speed_km_per_s": 3.7, "lifetime_ps": 17, "percent_of_heat": 5.2}, {"branch": 3, "at": "q = (2/5, 1/5, 1/5)", "equivalent_wavevectors": 24, "frequency_cm-1": 92, "speed_km_per_s": 5.0, "lifetime_ps": 7.3, "percent_of_heat": 4.2}, {"branch": 3, "at": "q = (2/5, 0, 0)", "equivalent_wavevectors": 6, "frequency_cm-1": 76, "speed_km_per_s": 6.6, "lifetime_ps": 14, "percent_of_heat": 3.7}, {"branch": 1, "at": "q = (3/5, 1/5, 0)", "equivalent_wavevectors": 24, "frequency_cm-1": 63, "speed_km_per_s": 3.3, "lifetime_ps": 15, "percent_of_heat": 3.2}], "heat_capacity_weighted_anharmonic_linewidth_percent_of_frequency": 1.9, "cubic_forces_at_classical_thermal_displacements_percent_of_harmonic": 15, "four_phonon_percent_of_heat_carrying_phonons_scattering": 4, "tunnelling_percent_of_conductivity": 16}, "measured": ["Measured: thermal conductivity 8.3 W/(m K) (garnet, single crystal, 300 K, undoped)."], "ground_state": {"method": "r²SCAN", "program": "dft", "energy_above_hull_meV_per_atom": 0, "magnetic_order": "none"}, "notes_on_the_results": {"notes": ["The isotopes' scattering is by Tamura's formula, with each atom's density of modes from our own sum over 4,166 wavevectors, in place of phono3py's widths.", "The conductivity may not be converged, since the mesh of phonons has only 125 wavevectors.", "The conductivity would be 3% higher without four-phonon scattering, and 1% higher in the relaxation-time approximation.", "Our own correction for the longest sound waves, which phono3py's mesh samples poorly, gives 18% of the conductivity.", "The grains' walls are taken to scatter every phonon. The conductivity in grains includes 0.94 W/(m K) of tunnelling, which was calculated again with the walls' scattering added to the modes' widths.", "Tunnelling isn't calculated again for the mean values without four-phonon scattering and with one isotope of each element, but is held at 0.94 W/(m K).", "By the fitted force constants, the lowest optical mode at Γ is 101 cm⁻¹, with 60% of its kinetic energy on Y, 19% on Sc and 11% on O; and the lowest mode of the waves that double the cell, at N, is 70 cm⁻¹, moving the atoms mostly across the wavevector, with 35% of its kinetic energy on Y, 30% on Ga, 22% on O and 13% on Sc. A mode can be low because its atoms are heavy, so these shares needn't show which atom is held most loosely.", "A separate calculation of its harmonic spectrum, by frozen waves, found no imaginary mode at its own wavevectors."]}, "run_times": {"this_property": ["Drawing of randomly displaced supercells: 6 s on 4 vCPUs (AMD EPYC).", "r²SCAN single point, 11 runs: from 85 s to 4.6 min (both of those: 320 atoms, 1 k-point) on 4 vCPUs, summing to 27 min.", "r²SCAN single point, 6 runs: from 3 s (320 atoms, 1 k-point) to 5 s (400 atoms, 2 k-points) on one H100 GPU, summing to 27 s.", "r²SCAN single point, 5 runs (2 k-points): from 24 s (240 atoms) to 2.1 min (400 atoms) on 16 vCPUs (AMD EPYC), summing to 6.2 min.", "r²SCAN DFPT permittivity and Born charges with their ground state (80 atoms, 3×3×3 k-mesh, further k-points of its own for the field's response): 56 s on 16 vCPUs (AMD EPYC).", "phono3py and FourPhonon, phonon Boltzmann transport with three-phonon scattering and randomly sampled four-phonon processes, after a fit of force constants to given forces (80 atoms, 125 three-phonon q-points): 12 min on 60 vCPUs (Intel Xeon).", "Together these used 16 vCPU-hours and 27 s of an H100."]}}